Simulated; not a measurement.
{"formula": "Cu5Al", "space_group": "Cmmm", "property": "orbital make-up of the electronic states", "method": {"name": "r²SCAN, with Löwdin's projections of the states", "program": "our DFT code", "known_error": "In our tests on 61 crystals, our DFT code and VASP agreed within 0.05 eV on a centre and 1 point on a share nine times in ten, but another choice of orbitals often changes a share by 10 to 60% of itself, and typically moves a centre by 0.1 eV, or by 0.3 for an early metal's d and 0.7 for a metal's p."}, "notes": ["Our DFT code projects the states on free atoms' orbitals, made orthogonal by Löwdin's method, and our own script averages over energy, so counts and shares are approximate.", "A shell's centre is the mean energy of the middle 80% of its filled states, over all its element's atoms, and its marks are the means around their 10% and 90% points. Its count includes its share of the bonds, so a formally empty shell has one too.", "Energies are from the Fermi level, and states are counted down to −12 eV, or −17 for Al 3p. A shell may have gaps between its marks, so its centre is a mean and needn't be a level. Weight in a distant band can pull a mark far out, and the centre too.", "Densities of states are of both spins, and are converged to about 5%, except beside narrow peaks and in dips. Those at the Fermi level are averaged over about 0.1 eV, so beside a steep edge they take in its tail."], "caution": "Some of these results are doubtful; see the notes after them.", "structure": {"cell": {"a": 3.629, "b": 10.814, "c": 3.627}, "sites": [["Cu", "2a", 0, 0, 0], ["Cu", "4i", 0, 0.3313, 0], ["Cu", "4j", 0, 0.1665, 0.5], ["Al", "2c", 0.5, 0, 0.5]], "relaxed_in": "r²SCAN", "starting_structure": "a calculated one from the Alexandria database"}, "values": {"filled_shells": {"Cu 3d": {"electrons_per_atom": 9.8, "centre_eV": -3.33, "lower_mark_eV": -4.8, "upper_mark_eV": -2.1}, "Al 3p": {"electrons_per_atom": 2.7, "centre_eV": -4.25, "lower_mark_eV": -7.7, "upper_mark_eV": -0.6}}, "states_at_the_fermi_level_per_eV_per_atom": 0.29, "mean_states_per_eV_per_atom_in_ranges_from_the_fermi_level": {"−1.5 to 0 eV": 0.34, "−0.3 to 0 eV": 0.31, "0 to 0.3 eV": 0.27, "0 to 1.5 eV": 0.25}, "shares_at_the_fermi_level_percent": {"Cu 3d": 28, "Al 3p": 25, "the rest": 47}, "states_at_the_fermi_level_per_eV_per_atom_of_its_element": {"Cu 3d": 0.096, "Al 3p": 0.43}}, "ground_state": {"method": "r²SCAN", "program": "our DFT code", "energy_above_hull_meV_per_atom": 9, "magnetic_order": "none"}, "notes_on_the_results": {"notes": ["Within 1.5 eV of the Fermi level the density of states, per eV and atom and averaged over about 0.1 eV, is highest (0.41) at the lower end of that range. Within 1.5 eV of the Fermi level it is lowest (0.21) at the upper end of that range.", "The rest of the states lies in shells that aren't named, such as most elements' outer s, or in no orbital, as between the atoms. At the Fermi level it is so large that the named shells are a poor description. Most metals' empty p shells aren't projected on, so their neighbours' counts and shares take in part of that weight.", "The remaining notes are on the crystal's structure and ground state.", "The crystal lies 9 meV per atom above another structure of this formula, one from Alexandria in space group P-62m."]}, "run_times": {"this_property": ["Our DFT code, r²SCAN single point with density of states (6 atoms, 10×10×10 k-mesh, 6,498-point k-mesh for the density of states): 43 s on 16 vCPUs (Intel Xeon)."]}}